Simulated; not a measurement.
{"formula": "ScRh", "space_group": "Pm-3m", "property": "relaxed structure and ground state", "method": {"name": "AM05", "program": "VASP 6.6.1", "in_general": "The crystal is relaxed with density functional theory in VASP, a plane-wave PAW code, using AM05, a GGA functional, with spin. DFT starts from a learned potential's guess (PET-MAD or PET-OMat) where that lies near the starting structure, and from the starting structure too where the guess goes far. A few collinear magnetic orders are tried wherever a moment survives, and the relaxation keeps the starting symmetry unless such an order lowers it. All this is at 0 K, for perfectly ordered crystals, without zero-point energy, spin–orbit coupling, a Hubbard U or long-range dispersion forces. VASP gives the energies, forces and stresses, and our own optimiser moves the atoms and the cell, with the stress corrected for the finite cutoff."}, "values": {"volume_Å3_per_atom": 16.15, "density_g_per_cm3": 7.6, "formation_energy_eV_per_atom": -0.97, "band_gap_eV": 0.0, "magnetic_order": "none"}, "structure": {"cell": {"a": 3.184}, "sites": [["Sc", "1a", 0, 0, 0], ["Rh", "1b", 0.5, 0.5, 0.5]], "relaxed_in": "AM05", "starting_structure": "a measured one from the Crystallography Open Database", "before_relaxation": {"space_group": "Pm-3m", "cell": {"a": 3.204}, "sites": [["Sc", "1a", 0, 0, 0], ["Rh", "1b", 0.5, 0.5, 0.5]]}}, "measured": ["Measured at an unlisted temperature: a = 3.204 Å (Dwight et al., Acta Crystallographica 18, 835, 1965; COD 2310892). The relaxed volume is 1.9% smaller."], "notes_on_the_results": {"notes": ["Relaxed ScRh: space group Pm-3m, 2 atoms in the primitive cell, 16.15 Å³ per atom, 7.60 g/cm³", "Neighbours: Sc has 8 Rh at 2.76 Å and 6 Sc at 3.18 Å. Rh has 8 Sc at 2.76 Å and 6 Rh at 3.18 Å.", "Formation energy: −0.970 eV per atom, from hcp Sc (space group P6_3/mmc) and fcc Rh (space group Fm-3m).", "Magnetism: no moments. No lower state came from starting with parallel spins.", "Band gap (AM05): none, so it is a metal. Its electrons could fill whole bands, but these overlap the next by at least 1.12 eV. The density of states at the Fermi level, averaged over about 0.1 eV, is 0.30 per eV per atom."]}, "run_times": {"this_calculation": ["VASP, AM05 single point, 3 runs (2 atoms, light settings): from 8 s (1,372 k-points) to 17 s (1,372 k-points, spin-polarised) on 16 vCPUs, summing to 40 s.", "The learned potential PET-OMat, finite-difference Hessian to precondition DFT's relaxation, 2 runs (2 atoms): 9 s each on 4 vCPUs (AMD EPYC).", "VASP, AM05 relaxation, 2 runs (2 atoms): 16 s (1,372 k-points, 2 steps) and 41 s (3,456 k-points, 3 steps) on 16 vCPUs.", "VASP, AM05 single point with band energies (2 atoms, 1,372 k-points, bands at 140 k-points): 13 s on 16 vCPUs (AMD EPYC).", "Together these used 31 vCPU-minutes."]}}